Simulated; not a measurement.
{"formula": "HgF2", "space_group": "Fm-3m", "property": "relaxed structure and ground state", "method": {"name": "r²SCAN-L", "program": "VASP 6.6.1", "in_general": "The crystal is relaxed with density functional theory in VASP, a plane-wave PAW code, using r²SCAN-L, a meta-GGA functional that takes the density's Laplacian in place of the orbitals' kinetic energy, with spin. DFT starts from a learned potential's guess (PET-MAD or PET-OMat) where that lies near the starting structure, and from the starting structure too where the guess goes far. A few collinear magnetic orders are tried wherever a moment survives, and the relaxation keeps the starting symmetry unless such an order lowers it. All this is at 0 K, for perfectly ordered crystals, without zero-point energy, spin–orbit coupling, a Hubbard U or long-range dispersion forces. VASP gives the energies, forces and stresses, and our own optimiser moves the atoms and the cell, with the stress corrected for the finite cutoff. With moments it converges badly in VASP at these settings. In our tests on 16 small magnets a tenth of its runs failed, and only four crystals had a result after four or more hours on 16 CPUs. Four elements that it doesn't take here converged in it to energies that seem too low by over 0.1 eV per atom, and a compound could do the same.", "caveats": ["In our tests this functional took one or more elements, which it isn't run on, to energies that seem too low by over 0.1 eV per atom. A compound could do the same."]}, "values": {"volume_Å3_per_atom": 14.47, "density_g_per_cm3": 9.12, "formation_energy_eV_per_atom": -1.536, "band_gap_eV": 1.2, "least_direct_gap_eV": 1.2, "magnetic_order": "none"}, "structure": {"cell": {"a": 5.579}, "sites": [["Hg", "4a", 0, 0, 0], ["F", "8c", 0.25, 0.25, 0.25]], "relaxed_in": "r²SCAN-L", "starting_structure": "a measured one from the Crystallography Open Database", "before_relaxation": {"space_group": "Fm-3m", "cell": {"a": 5.54}, "sites": [["Hg", "4a", 0, 0, 0], ["F", "8c", 0.25, 0.25, 0.25]]}}, "measured": ["Measured at an unlisted temperature: a = 5.540 Å (Ebert and Woitinek, Zeitschrift für anorganische und allgemeine Chemie, 1933; COD 1010580). Cells that old were often given in kX units, and so may be 0.2% too short. The relaxed volume is 2.1% larger."], "notes_on_the_results": {"notes": ["Relaxed HgF₂: space group Fm-3m, 3 atoms in the primitive cell, 14.47 Å³ per atom, 9.12 g/cm³", "Neighbours: Hg has 8 F at 2.42 Å [HgF₈ cube]. F has 4 Hg at 2.42 Å. The shortest Hg–Hg distance is 3.95 Å.", "Formation energy: −1.536 eV per atom, from fcc Hg (space group Fm-3m, not its usual form) and F₂ molecules.", "Magnetism: no moments survive from a start with parallel spins.", "Band gap (r²SCAN-L): 1.20 eV, direct, at Γ."]}, "run_times": {"this_calculation": ["VASP, r²SCAN-L single point (3 atoms, 5×5×5 k-mesh, spin-polarised, light settings): 23 s on 4 vCPUs (AMD EPYC).", "The learned potential PET-OMat, finite-difference Hessian to precondition DFT's relaxation, 2 runs (3 atoms): 11 to 15 s each on 4 vCPUs.", "VASP, r²SCAN-L relaxation, 2 runs (3 atoms, 3 steps): 61 s (432 k-points) and 97 s (5×5×5 k-mesh) on 4 vCPUs.", "VASP, r²SCAN-L single point with band energies (3 atoms, 6×6×6 k-mesh, bands at 70 k-points): 53 s on 4 vCPUs (Intel Xeon).", "Together these used 17 vCPU-minutes."]}}